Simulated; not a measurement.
{"formula": "TlAg3MnSe4", "space_group": "P-43m", "property": "optical response and colour of a metal", "method": {"name": "r²SCAN+rVV10", "program": "dft", "known_error": "In our tests on 21 metals, its reflectance near 633 nm missed the measured one by 4 percentage points in the median, but by 19 to 28 in copper, TiN and AuAl₂, and in an earlier test by 38 in VN."}, "notes": ["The spectrum is that of independent particles, without local fields or spin–orbit coupling. The free electrons' damping isn't calculated, but taken as 0.1 eV. The transitions between bands are smeared by 0.1 eV, and their lifetimes, which would smooth peaks and dips, are left out.", "A reflectance is a flat surface's at normal incidence, and the colour is that of its mirror reflection in daylight. They and ε are means over polarisations. The film is free-standing and has that mean ε, and the sunlight is AM1.5G. The sphere is far smaller than the wavelength, and a value for a range is a mean over photon energy. The dip is the lowest clear local minimum from 390 to 750 nm, and its place is only rough.", "The lowest plasmon is taken as the first energy at which ε₁ rises through zero with an ε₂ under 2, or under 5 if that zero is sharp. The strongest peak of energy loss can lie far higher. Over 8 eV ε₁ often grazes zero, so the plasmon can be many eV wide, and another zero could have counted. Its energy hasn't been tested against measurement.", "The remaining notes are on the crystal's structure and ground state.", "r²SCAN+rVV10 can give a metal moments that are too large, or that the real one lacks, and can choose the wrong order."], "caution": "The crystal's structure or ground state is in some doubt; see the notes after the results.", "structure": {"cell": {"a": 6.243}, "sites": [["Tl", "1a", 0, 0, 0], ["Ag", "3c", 0, 0.5, 0.5], ["Mn", "1b", 0.5, 0.5, 0.5], ["Se", "4e", 0.2737, 0.2737, 0.2737]], "relaxed_in": "r²SCAN+rVV10", "starting_structure": "a calculated one from the Open Quantum Materials Database"}, "values": {"unscreened_plasma_energy_of_free_electrons_eV": 1.94, "lowest_plasmon_eV": 12.68, "interband_onset_eV": null, "reflectance_percent": {"450 nm": 27, "550 nm": 14, "633 nm": 22, "650 nm": 24}, "permittivity_at_633_nm": {"ε1": 2.6, "ε2": 4.5}, "dip_in_reflectance": {"wavelength_nm": 540, "reflectance_percent": 14}, "interband_ε2": {"0.5 eV": 7.0, "0.75 eV": 5.9, "1 eV": 6.7, "1.25 eV": 5.4, "1.5 eV": 4.4, "2 eV": 3.9, "3 eV": 5.3, "5 eV": 7.0}, "colour_CIELAB": {"L*": 48, "a*": 13, "b*": -18, "C*": 22}, "sunlight_absorbed_by_an_opaque_piece_percent": 74, "daylight_through_a_10_nm_film_percent": 76, "absorption_of_a_small_sphere_in_water_um2_per_um3": {"400 to 700 nm": 10, "700 to 1350 nm": 8.9}, "mean_interband_ε2_from_800_to_2500_nm": 5.8}, "ground_state": {"method": "r²SCAN+rVV10", "program": "dft", "energy_above_hull_meV_per_atom": 126, "magnetic_order": "ferromagnetic"}, "notes_on_the_results": {"notes": ["The mean ε₁ first rises through zero at 0.71 eV, but with an ε₂ of 6.8 that is too damped to count as a plasmon. The lowest zero that is sharp, or has little loss, is the plasmon at 12.68 eV.", "Up to 8 eV, the mean ε₂ of the transitions between bands has local peaks of 6.6 at 1.8 eV, 7.1 at 3.8 eV, 7.3 at 4.9 eV and 6.3 at 6.9 eV. It is already over 1 at 0.3 eV, the lowest energy that is looked at, so no onset is given. A clear window, in which it stays under 1 just above the plasmon, is looked for only where the plasmon lies under 5 eV.", "Between 0.5 and 5 eV, a small sphere of it in water absorbs with its most prominent peak at 1.96 eV, where its cross-section for each volume is 17 μm² per μm³ and ε is 2.5 + 4.5i. By 5 eV that cross-section has risen further, to 50. The sphere's plasmon needs ε₁ near −3.5 and a small ε₂.", "r²SCAN+rVV10 puts the filled d bands of Ag too high, so any transitions from them begin too low, in a true metal by some tenths of an eV. These are the figures of the magnetic order that is given, and can change much with that order. The plasma energy and colour can be far off if the moments are false.", "The remaining notes are on the crystal's structure and ground state.", "The Mn ions lie on a symmetry axis and, by a rough count from the net moment, may have their d level partly filled. Uniform strains that split it led to no clearly lower state, but no run started from a Jahn–Teller distortion that alternates from ion to ion. So r²SCAN+rVV10 could have missed a gap that needs such a distortion, or an order of the orbitals or charges."]}, "run_times": {"this_property": ["r²SCAN+rVV10 single point with independent-particle optics (9 atoms, 500 k-points, 149 bands, k·p interpolation between the k-points, spin-polarised): 49 s on 16 vCPUs (Intel Xeon)."]}}